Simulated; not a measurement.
{"series": "Ions by the loss of Me from SiHₙMe, in the gas", "what_changes": "the number of H ligands, n", "about": "These values are gathered from the members' own records, and the series may have further members that aren't given here. A pair of members is compared in the methods that have both. The methods disagree on it if two put it in opposite orders, each by more than any stated margin, and it's otherwise too close to tell if one is within that margin. Signs are counted likewise. A percentage is null where the mean size is within the margin. Agreement between methods doesn't show that they're right.", "quantities": [{"quantity": "the threshold at 0 K of dissociative attachment, with the electron on what is lost, in eV", "methods_and_checks": ["A threshold is the least energy that an electron has to bring for the parts at rest, with no barrier or resonance calculated, and a negative one means that the step gives out energy. Single points in PySCF, in a triple-zeta basis with diffuse functions (quadruple zeta for CCSD(T)), on ωB97X-D3(BJ) structures, with a shared spin–orbit shift and, unless the value is vertical, zero-point energy. A member may never have been made. Each ion has the lowest form that any start reached. Other isomers weren't searched for, and may lie lower. Thresholds of attachment aren't checked against measurements."], "members": [{"member": "e⁻ + SiMe → Si + CH3⁻", "ωB97M-V": 2.98, "PBE0-D3(BJ)": 3.04, "r²SCAN-D4": 2.95, "B2GP-PLYP-D3(BJ)": 2.94, "CCSD(T)": 2.88}, {"member": "e⁻ + SiHMe → SiH + CH3⁻", "ωB97M-V": 3.14, "PBE0-D3(BJ)": 3.12, "r²SCAN-D4": 3.03, "B2GP-PLYP-D3(BJ)": 3.08, "CCSD(T)": 3.05}, {"member": "e⁻ + SiH2Me → SiH2 + CH3⁻", "ωB97M-V": 2.61, "PBE0-D3(BJ)": 3.0, "r²SCAN-D4": 3.05, "B2GP-PLYP-D3(BJ)": 2.83, "CCSD(T)": 2.67}, {"member": "e⁻ + SiH3Me → SiH3 + CH3⁻", "ωB97M-V": 3.76, "PBE0-D3(BJ)": 3.71, "r²SCAN-D4": 3.58, "B2GP-PLYP-D3(BJ)": 3.73, "CCSD(T)": 3.68}], "agreement": {"margin": 0.05, "all methods": {"on_each_member's_sign": {"agree": 4, "disagree": 0}, "on_each_pair's_order": {"agree": 4, "disagree": 1, "too_close_to_tell": 1}}, "PBE0-D3(BJ) against ωB97M-V": {"on_each_member's_sign": {"agree": 4, "disagree": 0}, "on_each_pair's_order": {"agree": 5, "disagree": 0, "too_close_to_tell": 1}, "mean_difference": 0.095, "mean_absolute_difference_as_percent_of_the_mean_size": 4.2, "mean_absolute_difference_in_changes_between_members_as_percent_of_their_mean_size": 38.8}, "r²SCAN-D4 against ωB97M-V": {"on_each_member's_sign": {"agree": 4, "disagree": 0}, "on_each_pair's_order": {"agree": 4, "disagree": 1, "too_close_to_tell": 1}, "mean_difference": 0.03, "mean_absolute_difference_as_percent_of_the_mean_size": 6.1, "mean_absolute_difference_in_changes_between_members_as_percent_of_their_mean_size": 53.7}, "B2GP-PLYP-D3(BJ) against ωB97M-V": {"on_each_member's_sign": {"agree": 4, "disagree": 0}, "on_each_pair's_order": {"agree": 6, "disagree": 0}, "mean_difference": 0.0225, "mean_absolute_difference_as_percent_of_the_mean_size": 2.8, "mean_absolute_difference_in_changes_between_members_as_percent_of_their_mean_size": 23.5}, "CCSD(T) against ωB97M-V": {"on_each_member's_sign": {"agree": 4, "disagree": 0}, "on_each_pair's_order": {"agree": 6, "disagree": 0}, "mean_difference": -0.0525, "mean_absolute_difference_as_percent_of_the_mean_size": 2.6, "mean_absolute_difference_in_changes_between_members_as_percent_of_their_mean_size": 13.6}}}, {"quantity": "the threshold at 0 K of dissociative ionisation, in eV", "methods_and_checks": ["A threshold is the least energy that an electron has to bring for the parts at rest, with no barrier or resonance calculated, and a negative one means that the step gives out energy. Single points in PySCF, in a triple-zeta basis with diffuse functions (quadruple zeta for CCSD(T)), on ωB97X-D3(BJ) structures, with a shared spin–orbit shift and, unless the value is vertical, zero-point energy. A member may never have been made. Each ion has the lowest form that any start reached. Other isomers weren't searched for, and may lie lower. The check that follows covers only the members that are marked as within it. On 16 measured thresholds of dissociative ionisation (of halomethanes, three hydrides and three carbonyls), ωB97M-V is off by a mean of 0.25 eV (2.1%), which passes the limit of 3% that was set beforehand, as do its trends."], "members": [{"member": "e⁻ + SiMe → Si⁺ + CH3 + 2 e⁻", "ωB97M-V": 10.92, "PBE0-D3(BJ)": 11.16, "r²SCAN-D4": 11.12, "B2GP-PLYP-D3(BJ)": 10.89, "CCSD(T)": 11.04}, {"member": "e⁻ + SiHMe → SiH⁺ + CH3 + 2 e⁻", "ωB97M-V": 10.92, "PBE0-D3(BJ)": 11.13, "r²SCAN-D4": 11.11, "B2GP-PLYP-D3(BJ)": 10.9, "CCSD(T)": 11.02}, {"member": "e⁻ + SiH2Me → SiH2⁺ + CH3 + 2 e⁻", "ωB97M-V": 11.71, "PBE0-D3(BJ)": 11.86, "r²SCAN-D4": 11.79, "B2GP-PLYP-D3(BJ)": 11.68, "CCSD(T)": 11.83}, {"member": "e⁻ + SiH3Me → SiH3⁺ + CH3 + 2 e⁻", "ωB97M-V": 11.79, "PBE0-D3(BJ)": 11.85, "r²SCAN-D4": 11.79, "B2GP-PLYP-D3(BJ)": 11.69, "CCSD(T)": 11.82}], "agreement": {"margin": 0.05, "all methods": {"on_each_member's_sign": {"agree": 4, "disagree": 0}, "on_each_pair's_order": {"agree": 4, "disagree": 0, "too_close_to_tell": 2}}, "PBE0-D3(BJ) against ωB97M-V": {"on_each_member's_sign": {"agree": 4, "disagree": 0}, "on_each_pair's_order": {"agree": 4, "disagree": 0, "too_close_to_tell": 2}, "mean_difference": 0.165, "mean_absolute_difference_as_percent_of_the_mean_size": 1.5, "mean_absolute_difference_in_changes_between_members_as_percent_of_their_mean_size": 17.6}, "r²SCAN-D4 against ωB97M-V": {"on_each_member's_sign": {"agree": 4, "disagree": 0}, "on_each_pair's_order": {"agree": 4, "disagree": 0, "too_close_to_tell": 2}, "mean_difference": 0.117, "mean_absolute_difference_as_percent_of_the_mean_size": 1.0, "mean_absolute_difference_in_changes_between_members_as_percent_of_their_mean_size": 20.9}, "B2GP-PLYP-D3(BJ) against ωB97M-V": {"on_each_member's_sign": {"agree": 4, "disagree": 0}, "on_each_pair's_order": {"agree": 4, "disagree": 0, "too_close_to_tell": 2}, "mean_difference": -0.045, "mean_absolute_difference_as_percent_of_the_mean_size": 0.4, "mean_absolute_difference_in_changes_between_members_as_percent_of_their_mean_size": 7.1}, "CCSD(T) against ωB97M-V": {"on_each_member's_sign": {"agree": 4, "disagree": 0}, "on_each_pair's_order": {"agree": 4, "disagree": 0, "too_close_to_tell": 2}, "mean_difference": 0.0925, "mean_absolute_difference_as_percent_of_the_mean_size": 0.8, "mean_absolute_difference_in_changes_between_members_as_percent_of_their_mean_size": 8.5}}}, {"quantity": "the threshold at 0 K of dissociative attachment, with the electron on what remains, in eV", "methods_and_checks": ["A threshold is the least energy that an electron has to bring for the parts at rest, with no barrier or resonance calculated, and a negative one means that the step gives out energy. Single points in PySCF, in a triple-zeta basis with diffuse functions (quadruple zeta for CCSD(T)), on ωB97X-D3(BJ) structures, with a shared spin–orbit shift and, unless the value is vertical, zero-point energy. A member may never have been made. Each ion has the lowest form that any start reached. Other isomers weren't searched for, and may lie lower. Thresholds of attachment aren't checked against measurements."], "members": [{"member": "e⁻ + SiMe → Si⁻ + CH3", "ωB97M-V": 1.75, "PBE0-D3(BJ)": 1.52, "r²SCAN-D4": 1.3, "B2GP-PLYP-D3(BJ)": 1.64, "CCSD(T)": 1.52}, {"member": "e⁻ + SiHMe → SiH⁻ + CH3", "ωB97M-V": 2.07, "PBE0-D3(BJ)": 1.7, "r²SCAN-D4": 1.44, "B2GP-PLYP-D3(BJ)": 1.89, "CCSD(T)": 1.86}, {"member": "e⁻ + SiH2Me → SiH2⁻ + CH3", "ωB97M-V": 1.69, "PBE0-D3(BJ)": 1.69, "r²SCAN-D4": 1.54, "B2GP-PLYP-D3(BJ)": 1.75, "CCSD(T)": 1.65}, {"member": "e⁻ + SiH3Me → SiH3⁻ + CH3", "ωB97M-V": 2.37, "PBE0-D3(BJ)": 2.32, "r²SCAN-D4": 2.18, "B2GP-PLYP-D3(BJ)": 2.43, "CCSD(T)": 2.36}], "agreement": {"margin": 0.05, "all methods": {"on_each_member's_sign": {"agree": 4, "disagree": 0}, "on_each_pair's_order": {"agree": 4, "disagree": 2}}, "PBE0-D3(BJ) against ωB97M-V": {"on_each_member's_sign": {"agree": 4, "disagree": 0}, "on_each_pair's_order": {"agree": 4, "disagree": 1, "too_close_to_tell": 1}, "mean_difference": -0.163, "mean_absolute_difference_as_percent_of_the_mean_size": 8.2, "mean_absolute_difference_in_changes_between_members_as_percent_of_their_mean_size": 54.7}, "r²SCAN-D4 against ωB97M-V": {"on_each_member's_sign": {"agree": 4, "disagree": 0}, "on_each_pair's_order": {"agree": 4, "disagree": 2}, "mean_difference": -0.355, "mean_absolute_difference_as_percent_of_the_mean_size": 18.0, "mean_absolute_difference_in_changes_between_members_as_percent_of_their_mean_size": 72.0}, "B2GP-PLYP-D3(BJ) against ωB97M-V": {"on_each_member's_sign": {"agree": 4, "disagree": 0}, "on_each_pair's_order": {"agree": 5, "disagree": 1}, "mean_difference": -0.0425, "mean_absolute_difference_as_percent_of_the_mean_size": 5.2, "mean_absolute_difference_in_changes_between_members_as_percent_of_their_mean_size": 37.7}, "CCSD(T) against ωB97M-V": {"on_each_member's_sign": {"agree": 4, "disagree": 0}, "on_each_pair's_order": {"agree": 5, "disagree": 1}, "mean_difference": -0.122, "mean_absolute_difference_as_percent_of_the_mean_size": 6.2, "mean_absolute_difference_in_changes_between_members_as_percent_of_their_mean_size": 35.2}}}]}